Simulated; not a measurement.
{"formula": "Ba6OSe3S2", "space_group": "C2/m", "property": "effective masses", "method": {"name": "r²SCAN+rVV10 without spin–orbit coupling or phonons, as the bare bands' conductivity masses, averaged over each edge's carriers at 300 K", "program": "The DFT code and BoltzTraP2 26.3.1", "known_error": "In our tests against HSE06 with spin–orbit coupling, r²SCAN's mean masses were 8% off for the electrons of 12 semiconductors and 13% off for the holes of nine, which were mostly too light."}, "notes": ["A carrier's mass is the harmonic mean over directions.", "The distance to the next band is the least at one k-point, among the states within 0.1 eV of the edge.", "Coordinates of k are in the reciprocal axes of the conventional cell.", "The remaining notes are on the crystal's structure and ground state.", "The gap in r²SCAN+rVV10 is typically 20 to 30% too narrow, by our tests."], "values": {"electron_mass_mₑ": 0.45, "electron_masses_by_direction_mₑ": {"along b": 0.36, "along c": 0.37, "normal to the bc plane": 0.82}, "electron_density_of_states_mass_mₑ": 0.62, "effective_density_of_conduction_states_at_300_K_per_cm3": 1.2e+19, "conduction_bottom_at": "zone-boundary point k = (1, 0, 0)", "distance_to_the_next_conduction_band_eV": 0.51, "hole_mass_mₑ": 1.0, "hole_masses_by_direction_mₑ": {"at 7° from the normal to the bc plane": 0.72, "along b": 1.2, "at 7° from c": 1.5}, "hole_density_of_states_mass_mₑ": 1.7, "effective_density_of_valence_states_at_300_K_per_cm3": 5.4e+19, "valence_top_at": "Γ", "distance_to_the_next_valence_band_eV": 0.0}, "structure": {"cell": {"a": 19.565, "b": 4.5, "c": 9.032, "beta": 103.54}, "sites": [["Ba", "4i", 0.1526, 0, 0.0807], ["Ba", "4i", 0.1689, 0, 0.5812], ["Ba", "4i", 0.4999, 0, 0.7749], ["O", "2a", 0, 0, 0], ["Se", "2c", 0, 0, 0.5], ["Se", "4i", 0.3305, 0, 0.1628], ["S", "4i", 0.3362, 0, 0.6701]], "relaxed_in": "r²SCAN+rVV10", "starting_structure": "a calculated one from the Alexandria database"}, "ground_state": {"method": "r²SCAN+rVV10", "program": "dft", "energy_above_hull_meV_per_atom": 81, "magnetic_order": "none"}, "run_times": {"this_property": ["r²SCAN+rVV10 single point with band energies, 6 runs (12 atoms, 24 k-points): from 9 s (bands at 40 k-points) to 29 s (bands at 320 k-points) on 16 vCPUs (AMD EPYC), summing to 2.1 min.", "BoltzTraP2, band interpolation and Boltzmann transport (12 atoms, 10 bands, 760 irreducible k-points): 36 s on 4 vCPUs (AMD EPYC).", "Together these used 36 vCPU-minutes."]}}